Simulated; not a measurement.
{"formula": "Pb3P4O13", "space_group": "P-1", "property": "effective masses", "method": {"name": "r²SCAN without spin–orbit coupling or phonons, as the bare bands' conductivity masses, averaged over each edge's carriers at 300 K", "program": "The DFT code and BoltzTraP2 26.3.1"}, "notes": ["A carrier's mass is the harmonic mean over directions.", "The distance to the next band is the least at one k-point, among the states within 0.1 eV of the edge.", "Spin–orbit coupling on its heavy atoms can change the masses markedly.", "Coordinates of k are in the reciprocal axes of the conventional cell.", "The remaining notes are on the crystal's structure and ground state.", "The gap in r²SCAN is typically 20 to 30% too narrow, by our tests.", "With spin–orbit coupling a gap in r²SCAN is usually too narrow, so it needn't be nearer the real one than the gap without."], "caution": "Some of these results are doubtful; see the notes after them.", "structure": {"cell": {"a": 7.371, "b": 7.857, "c": 10.224, "alpha": 102.07, "beta": 104.26, "gamma": 94.49}, "sites": [["Pb", "2i", 0.1933, 0.2307, 0.1495], ["Pb", "2i", 0.2542, 0.0218, 0.7707], ["Pb", "2i", 0.2934, 0.7729, 0.384], ["P", "2i", 0.1377, 0.4594, 0.8622], ["P", "2i", 0.1673, 0.1968, 0.4908], ["P", "2i", 0.3142, 0.8055, 0.0326], ["P", "2i", 0.3617, 0.5351, 0.6636], ["O", "2i", 0.0386, 0.1754, 0.582], ["O", "2i", 0.0374, 0.4849, 0.2182], ["O", "2i", 0.0745, 0.1483, 0.3353], ["O", "2i", 0.1165, 0.2832, 0.8952], ["O", "2i", 0.1574, 0.8872, 0.9465], ["O", "2i", 0.2279, 0.5982, 0.0054], ["O", "2i", 0.2353, 0.4083, 0.5239], ["O", "2i", 0.3001, 0.4632, 0.7841], ["O", "2i", 0.321, 0.7167, 0.6583], ["O", "2i", 0.3467, 0.1112, 0.5291], ["O", "2i", 0.3448, 0.8792, 0.1875], ["O", "2i", 0.4349, 0.4938, 0.3155], ["O", "2i", 0.4934, 0.8103, 0.9877]], "relaxed_in": "r²SCAN", "starting_structure": "a measured one from the Crystallography Open Database"}, "values": {"electron_mass_mₑ": 0.9, "electron_masses_by_direction_mₑ": {"at 13° from c": 0.64, "at 7° from [1−10]": 0.99, "at 25° from [111]": 1.3}, "electron_density_of_states_mass_mₑ": 0.91, "effective_density_of_conduction_states_at_300_K_per_cm3": 2.2e+19, "conduction_bottom_at": "zone-boundary point k = (0.5, 0.5, −0.5)", "distance_to_the_next_conduction_band_eV": 0.34, "hole_mass_mₑ": 4.4, "hole_masses_by_direction_mₑ": {"at 15° from [011]": 2.6, "at 24° from [110]": 4.6, "at 23° from the normal to the bc plane": 12}, "hole_density_of_states_mass_mₑ": 5.9, "effective_density_of_valence_states_at_300_K_per_cm3": 3.6e+20, "valence_top_at": "zone-boundary point k = (0, 0, 0.5)", "distance_to_the_next_valence_band_eV": 0.0}, "ground_state": {"method": "r²SCAN", "program": "dft", "energy_above_hull_meV_per_atom": 0, "magnetic_order": "none"}, "notes_on_the_results": {"notes": ["HSE06 puts the valence top near k = (−0.21, 0.01, 0.46), so the holes' masses may differ from these.", "The remaining notes are on the crystal's structure and ground state.", "The ground state's band edges weren't searched for again with spin–orbit coupling, so its gap with that may be too wide."], "on_the_method": {"known_error": "We have no test on bands as narrow as its holes', whose masses depend strongly on the functional, and whose real carriers often hop as small polarons."}}, "run_times": {"this_property": ["r²SCAN single point with band energies, 5 runs (40 atoms, 18 k-points): from 24 s (bands at 61 k-points) to 63 s (bands at 320 k-points) on 16 vCPUs (AMD EPYC), summing to 4.2 min.", "BoltzTraP2, band interpolation and Boltzmann transport (40 atoms, 8 bands, 579 irreducible k-points): 5 s on 4 vCPUs (AMD EPYC).", "Together these used 68 vCPU-minutes."]}}